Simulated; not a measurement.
{"material": "TiN(001) on TaN(10−10) (tungsten carbide structure)", "family": "metal films on conducting carbides and nitrides", "design": {"metal": "TiN(001)", "substrate": "theta-TaN(10-10)"}, "interface": "TiN(001) on TaN(10−10) (tungsten carbide structure)", "metal_structure": "rock salt", "model": "A clean film on a clean face, at 0 K. It is strained to a common cell with at least six of its atoms to a layer, and never to a smaller one or a multiple of that, even where the two lattices match, so it usually meets the face at many different sites. The work of adhesion is the work to part them, or twice the metal's surface energy if that is less. The contact angle follows from it by the Young–Dupré equation.", "method": "r²SCAN+rVV10 with PAW at 450 eV, in the DFT code. The learned potential PET-MAD searched for the face's reconstruction and the film's placing, and DFT relaxed the lowest that it found, with the ceramic's lower half held and the film's outer layers rigid. There is no dipole correction. Each material's crystal and surface energy, and an insulator's band edges, were calculated once beforehand, and aren't among this design's timed runs.", "check_against_measurements": {"summary": "The work of adhesion was compared with published wetting, mostly read at second hand (Samsonov 1980, Xiao 1996, Nicholas 1998, Frage 2002, and others). Nearly all is of liquid drops, whose works were divided by 0.78, the median ratio of the liquids' measured tensions to the calculated surface energies. Only six pairs on these crystals were scored, too few for a verdict. Changes between Ag, Cu, Co and Ni on TiN were 0.89 J/m² off, against 1.68 for predicting none. The one change of substrate was 2.7 J/m² off, against a single doubtful angle for Co on ZrN, so the least change is supported only for a change of metal. On TiN and TiC, Ag, Cu, Co and Sn came out 0.5 to 1.2 J/m² too high. Pairs that reacted in the laboratory or were disputed were left out, though some are allowed here, such as Co on TiC. The angle was not scored, and the height is unchecked. Those six are all on the rock salt structure. Two that were found later, Cu on Mo₂C and Ag on Ti₂SnC, were missed by 0.1 and 0.2 J/m². The second was calculated to wet fully, so its value is just twice silver's surface energy. The other structures are unchecked, as are films of Sb, Bi and compounds.", "properties": {"work of adhesion": {"bar": "missed, with an error in a change of 1.30 J/m² where at most 0.45 was allowed, on 4 independent changes where 8 were needed", "least_change_taken_as_resolved": "1.5 J/m²"}}}, "known_limit": "The work to part is the strained film's, while the metal's surface energy is the unstrained one. The contact angle, the cap on the work of adhesion and any interface energy therefore mix the two, and may be biased where the strain changes the film's area by over 5%, as it does in this cell. The size of that bias wasn't calculated.", "warnings": ["The film is perfectly ordered, and none of its elements is let gather at a face. Its contact angle is only formal."], "work_of_adhesion_J_per_m2": 1.66, "work_to_part_J_per_m2": 1.66, "work_to_part_before_sides_relax_J_per_m2": 3.2, "work_to_part_by_PET_MAD_J_per_m2": 0.78, "contact_angle_degrees": 94, "metal_surface_energy_J_per_m2": 1.78, "ceramic_surface_energy_mean_of_both_faces_J_per_m2": 2.44, "first_layer_above_highest_ceramic_atom_angstrom": 2.28, "first_layer_to_nearest_ceramic_atom": {"N–Ta": {"least_angstrom": 3.2, "mean_angstrom": 3.38}, "N–N": {"least_angstrom": 2.63, "mean_angstrom": 2.75}, "Ti–Ta": {"least_angstrom": 3.1, "mean_angstrom": 3.15}, "Ti–N": {"least_angstrom": 2.09, "mean_angstrom": 2.46}}, "in_the_top_angstrom_of_a_cell_of_the_bare_face": "1 N and 1 Ta", "area_angstrom2": 42.2, "film_principal_strains": [-0.0193, -0.036], "angle_as_laid_between_film_shortest_in_plane_bond_and_face_shortest_repeat_degrees": 8.3, "k_mesh": [4, 4, 1], "crystals": ["TaN is indexed in P-6m2, with a = 2.930 Å, c = 2.880 Å, as DFT relaxed it. It started from the Crystallography Open Database's entry 1538016, which PET-MAD relaxed first."], "structure_relaxed_by_PET_MAD": {"cell_angstrom": [[-2.93, -5.76, 0.0], [5.86, -2.88, 0.0], [0.0, 0.0, 28.504]], "elements": ["Ta", "Ta", "Ta", "Ta", "Ta", "N", "N", "N", "N", "N", "Ta", "Ta", "Ta", "Ta", "Ta", "N", "N", "N", "N", "N", "Ta", "Ta", "Ta", "Ta", "Ta", "N", "N", "N", "N", "N", "Ta", "Ta", "Ta", "Ta", "Ta", "N", "N", "N", "N", "N", "Ti", "Ti", "Ti", "Ti", "Ti", "N", "N", "N", "N", "N", "Ti", "Ti", "Ti", "Ti", "Ti", "N", "N", "N", "N", "N", "Ti", "Ti", "Ti", "Ti", "Ti", "N", "N", "N", "N", "N", "Ti", "Ti", "Ti", "Ti", "Ti", "N", "N", "N", "N", "N"], "positions_angstrom": [[1.441, -7.217, 5.958], [1.441, -1.457, 5.958], [1.441, -4.337, 5.958], [-1.488, -4.337, 5.958], [4.371, -4.337, 5.958], [2.905, -5.778, 5.5], [-0.025, -5.778, 5.5], [2.905, -2.898, 5.5], [-0.025, -2.898, 5.5], [5.835, -2.898, 5.5], [2.93, -5.761, 8.303], [0.0, -5.761, 8.303], [2.93, -2.881, 8.303], [0.0, -2.881, 8.303], [0.0, -0.001, 8.303], [1.465, -4.32, 9.175], [-1.465, -4.32, 9.175], [1.465, -1.44, 9.175], [4.395, -4.32, 9.175], [1.465, -7.2, 9.175], [1.465, -5.759, 10.871], [-1.458, -5.757, 10.86], [1.461, -2.883, 10.86], [-1.463, -2.882, 10.871], [4.396, -2.88, 10.846], [2.93, -4.328, 11.689], [0.001, -4.321, 11.732], [-0.001, -7.192, 11.682], [0.003, -1.452, 11.682], [2.932, -7.196, 11.69], [2.931, -5.76, 13.431], [-0.01, -5.78, 13.456], [2.921, -2.886, 13.401], [0.01, -2.861, 13.456], [0.01, 0.006, 13.402], [1.501, -4.367, 14.224], [-1.5, -4.275, 14.223], [1.466, -1.44, 14.111], [4.426, -4.233, 14.116], [1.433, -7.291, 14.118], [-0.935, -10.357, 16.278], [1.459, -8.644, 16.046], [3.852, -6.93, 16.284], [3.224, -10.91, 16.679], [-0.303, -6.377, 16.676], [-0.565, -8.382, 16.594], [1.774, -6.627, 16.65], [1.144, -10.659, 16.65], [3.484, -8.905, 16.593], [-0.005, -4.323, 16.664], [-0.006, -4.324, 18.741], [-0.569, -8.376, 18.743], [1.766, -6.634, 18.713], [1.15, -10.65, 18.709], [3.485, -8.91, 18.741], [-0.885, -10.375, 18.708], [1.46, -8.643, 18.745], [3.806, -6.91, 18.706], [3.215, -10.943, 18.716], [-0.297, -6.344, 18.715], [-0.885, -10.371, 20.891], [1.459, -8.643, 20.891], [3.803, -6.915, 20.891], [3.217, -10.947, 20.891], [-0.299, -6.339, 20.891], [-0.592, -8.355, 20.891], [1.752, -6.627, 20.891], [1.166, -10.659, 20.891], [3.51, -8.931, 20.891], [-0.006, -4.323, 20.891], [-0.006, -4.323, 23.004], [-0.592, -8.355, 23.004], [1.752, -6.627, 23.004], [1.166, -10.659, 23.004], [3.51, -8.931, 23.004], [-0.885, -10.371, 23.004], [1.459, -8.643, 23.004], [3.803, -6.915, 23.004], [3.217, -10.947, 23.004], [-0.299, -6.339, 23.004]]}, "structure_relaxed_by_DFT": {"cell_angstrom": [[-2.93, -5.76, 0.0], [5.86, -2.88, 0.0], [0.0, 0.0, 28.504]], "elements": ["Ta", "Ta", "Ta", "Ta", "Ta", "N", "N", "N", "N", "N", "Ta", "Ta", "Ta", "Ta", "Ta", "N", "N", "N", "N", "N", "Ta", "Ta", "Ta", "Ta", "Ta", "N", "N", "N", "N", "N", "Ta", "Ta", "Ta", "Ta", "Ta", "N", "N", "N", "N", "N", "Ti", "Ti", "Ti", "Ti", "Ti", "N", "N", "N", "N", "N", "Ti", "Ti", "Ti", "Ti", "Ti", "N", "N", "N", "N", "N", "Ti", "Ti", "Ti", "Ti", "Ti", "N", "N", "N", "N", "N", "Ti", "Ti", "Ti", "Ti", "Ti", "N", "N", "N", "N", "N"], "positions_angstrom": [[1.441, -7.217, 5.958], [1.441, -1.457, 5.958], [1.441, -4.337, 5.958], [-1.488, -4.337, 5.958], [4.371, -4.337, 5.958], [2.905, -5.778, 5.5], [-0.025, -5.778, 5.5], [2.905, -2.898, 5.5], [-0.025, -2.898, 5.5], [5.835, -2.898, 5.5], [2.93, -5.761, 8.303], [0.0, -5.761, 8.303], [2.93, -2.881, 8.303], [0.0, -2.881, 8.303], [0.0, -0.001, 8.303], [1.465, -4.32, 9.175], [-1.465, -4.32, 9.175], [1.465, -1.44, 9.175], [4.395, -4.32, 9.175], [1.465, -7.2, 9.175], [1.464, -5.761, 10.867], [-1.457, -5.759, 10.859], [1.458, -2.881, 10.859], [-1.463, -2.88, 10.867], [4.395, -2.88, 10.848], [2.926, -4.319, 11.702], [0.0, -4.32, 11.729], [-0.001, -7.199, 11.702], [0.002, -1.442, 11.702], [2.934, -7.202, 11.702], [2.93, -5.76, 13.422], [-0.004, -5.778, 13.44], [2.929, -2.882, 13.386], [0.006, -2.863, 13.44], [0.002, 0.001, 13.385], [1.494, -4.348, 14.173], [-1.493, -4.293, 14.171], [1.466, -1.44, 14.116], [4.412, -4.226, 14.085], [1.449, -7.294, 14.085], [-0.914, -10.39, 16.182], [1.463, -8.641, 16.124], [3.84, -6.892, 16.173], [3.244, -10.911, 16.573], [-0.32, -6.371, 16.573], [-0.569, -8.39, 16.526], [1.752, -6.63, 16.611], [1.173, -10.652, 16.612], [3.495, -8.89, 16.525], [-0.003, -4.32, 16.586], [-0.002, -4.32, 18.609], [-0.555, -8.382, 18.631], [1.77, -6.618, 18.615], [1.154, -10.663, 18.615], [3.48, -8.899, 18.631], [-0.89, -10.373, 18.649], [1.462, -8.64, 18.652], [3.814, -6.908, 18.654], [3.227, -10.939, 18.639], [-0.302, -6.342, 18.638], [-0.882, -10.368, 20.809], [1.462, -8.64, 20.809], [3.806, -6.912, 20.809], [3.22, -10.944, 20.809], [-0.296, -6.336, 20.809], [-0.589, -8.352, 20.809], [1.755, -6.624, 20.809], [1.169, -10.656, 20.809], [3.513, -8.928, 20.809], [-0.003, -4.32, 20.809], [-0.003, -4.32, 22.922], [-0.589, -8.352, 22.922], [1.755, -6.624, 22.922], [1.169, -10.656, 22.922], [3.513, -8.928, 22.922], [-0.882, -10.368, 22.922], [1.462, -8.64, 22.922], [3.806, -6.912, 22.922], [3.22, -10.944, 22.922], [-0.296, -6.336, 22.922]]}, "run_times": ["search of a film's placings with PET-MAD (80 atoms): 68 s on 16 vCPUs (AMD EPYC).", "r²SCAN+rVV10 relaxation of a slab, 5 runs (40 to 80 atoms): 20 to 322 s each on 16 vCPUs (AMD EPYC, Intel Xeon)."]}